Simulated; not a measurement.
{"formula": "CaMo2O2(PO4)2", "space_group": "C2/c", "property": "refractive index and optical absorption", "method": {"name": "r²SCAN+U by independent particles, moved to HSE06's gap, without excitons, local fields, phonons or spin–orbit coupling", "program": "dft", "known_error": "We have no test on magnets, and in our tests on 54 other crystals with direct gaps over 1.2 eV, it missed the refractive index measured below the gap by 3% on average."}, "notes": ["In a magnet one shift for all transitions is crude, and those within an ion's own shell, which colour many such crystals, are missing.", "The onsets share the error of HSE06's gap. In our one test on a magnet of a 4d or 5d metal HSE06's gap was about 2 eV wider than the measured one, and in 44 magnetic insulators of 3d metals it missed by 0.7 eV on average.", "Coordinates of k are in the reciprocal axes of the conventional cell.", "The remaining notes are on the crystal's structure and ground state.", "The gap in r²SCAN+U may be too narrow, but a U on Mo or W can also open a gap in a crystal that is really a metal.", "r²SCAN+U can choose the wrong magnetic order, or give one to a crystal that really has none.", "With a U, an order of the d orbitals can distort a crystal far more than it really does."], "caution": "Some of these results are doubtful; see the notes after them.", "values": {"refractive_index_at_long_wavelengths": 2.25, "electronic_permittivity": 5.17, "refractive_index_at_589_nm": 1.76, "refractive_index_at_589_nm_by_polarisation": {"at 3° from a": 1.87, "along b": 1.49, "nearly perpendicular to the ab plane": 1.92}, "birefringence_at_long_wavelengths": 0.813, "birefringence_at_589_nm": 0.431, "abbe_number": null, "onset_of_direct_absorption_at_1_per_μm_eV": 1.72, "onset_above_band_gap_eV": 0.08, "onset_of_direct_absorption_at_10_per_μm_eV": 1.81, "direct_absorption_at_589_nm_per_μm": 31, "efficiency_of_an_ideal_solar_cell_0.5_μm_thick_by_direct_absorption_percent": 26.7}, "structure": {"cell": {"a": 12.135, "b": 7.459, "c": 9.944, "beta": 126.9}, "sites": [["Ca", "4e", 0, 0.3727, 0.25], ["Mo", "4a", 0, 0, 0], ["Mo", "4c", 0.25, 0.25, 0], ["P", "8f", 0.2051, 0.3744, 0.6583], ["O", "8f", 0.0932, 0.128, 0.9176], ["O", "8f", 0.131, 0.2165, 0.537], ["O", "8f", 0.1376, 0.151, 0.23], ["O", "8f", 0.158, 0.3958, 0.7721], ["O", "8f", 0.1604, 0.4599, 0.0444]], "relaxed_in": "r²SCAN+U (U = 2.7 eV on Mo)", "starting_structure": "a calculated one from the Alexandria database"}, "ground_state": {"method": "r²SCAN+U", "program": "dft", "energy_above_hull_meV_per_atom": 3, "magnetic_order": "antiferromagnetic", "kind_of_order_is_decided_in_this_method": false}, "notes_on_the_results": {"notes": ["Every transition is moved up by 0.26 eV, which makes the least direct gap 1.72 eV, as in HSE06. The band gap in HSE06 is 1.64 eV, and without phonons nothing is absorbed between the two.", "The transition across r²SCAN+U's least direct gap, at the zone-boundary point k = (0.5, 0.5, −0.5), is weak: its Kane energy 2|p|²/m is 0.19 eV, as a mean over polarisations. The first transition at that point whose mean Kane energy is 1 eV or more lies 0.10 eV higher. But absorption is strong just above that gap, so the transition across the least direct gap doesn't describe the edge.", "Some polarisation reaches 1 per μm at 1.72 eV, and at 3.75 eV all of them do, a spread of 2.03 eV. The first polarisation lies at 5° from a and the last at 16° from c, 41° apart. In between, the strongest absorption falls back to 1.5 per μm, at 3.72 eV.", "Up to 9 eV, the mean ε₂, smoothed by 0.1 eV, has peaks of 10 at 1.9 eV, 1.7 at 4.5 eV, 2.5 at 5.7 eV and 2.5 at 7.0 eV.", "Light of 589 nm lies above the direct gap, so the index there is the real part of a complex one, which we haven't tested and which can change fast with the wavelength. The mean index doesn't rise from 656 nm to 486, where it is 3.10 and 1.43, so it has no Abbe number.", "The mean indices, the absorption, its onsets and the efficiency are from n and k averaged over the three principal polarisations, whose permittivities are the eigenvalues of the complex tensor. The electronic permittivity is the mean of those eigenvalues in the static limit, and so needn't be the mean index squared. At 589 nm the three polarisations have indices of 1.49, 1.87 and 1.91, and coefficients 4πk/λ of 29, 63 and 0.27 per μm. The onsets that are given for single polarisations are for linear ones, which needn't be these. Where the polarisations differ much, a real film or powder can be far from their mean, depending on its grains' size and orientation. Strong transitions at lower photon energies push at least one polarisation's ε₁ near or below zero there. Local fields and those transitions' lifetimes would move and weaken that resonance, so the values at this wavelength are only rough.", "Sunlight (AM1.5G) offers 24.4 mA/cm² above the band gap of 1.64 eV, of which a film 500 nm thick on a mirror, with no reflection at its front, absorbs 21.7 by direct transitions. With only the radiative loss of a perfect absorber with that gap, a film's efficiency would be 26.7%.", "HSE06 can hold up moments and open a false gap in a compound of a 4d or 5d metal that is really a metal, as many ruthenates and molybdates are.", "The remaining notes are on the crystal's structure and ground state.", "The crystal's relaxation began in space group Fddd with 30 atoms in the primitive cell, and didn't keep that symmetry."]}, "run_times": {"this_property": ["HSE06 single point with band energies, 2 runs (30 atoms, 18 k-points, spin-polarised): 49 s (bands at 4 k-points) and 70 s (bands at 6 k-points) on 16 vCPUs (AMD EPYC).", "PBEsol+U single point, 2 runs (30 atoms, 8 k-points, spin-polarised): 18 to 23 s each on 4 vCPUs (AMD EPYC).", "PBEsol+U search for the lowest filling of the orbitals (30 atoms, 8 k-points, spin-polarised, light settings): 20 s on 4 vCPUs (AMD EPYC).", "r²SCAN+U single point with independent-particle optics (30 atoms, 108 k-points, 220 bands, k·p interpolation between the k-points, spin-polarised): 2.7 min on 16 vCPUs (AMD EPYC).", "r²SCAN+U single point with independent-particle optics (30 atoms, 108 k-points, 1 k-point for the optics, 68 empty bands, spin-polarised): 84 s on 16 vCPUs (AMD EPYC).", "Together these used 1.7 vCPU-hours."]}}